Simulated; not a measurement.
{"formula": "Ag2PbZrF8", "space_group": "Pmmm", "property": "relaxed structure and formation energy", "method": {"name": "r²SCAN", "program": "dft", "known_error": "On oxides and halides in our tests, it missed measured formation enthalpies by 0.07 eV per atom and volumes by 1% on average. Its competing phases and elements may have used any of our builds. Put on one zero, their energies agreed within 0.13 meV per atom in nine of ten, but about one magnetic run in fifty ended in another state."}, "notes": ["A learned potential took the relaxation's first steps, and DFT finished it. No distortion of lower symmetry was looked for, except any that an order of spins or orbitals brings, so the crystal may be unstable against one.", "The values with spin–orbit coupling rest on a further run, with no atom moved. All the others leave it out. In our tests on four compounds of Pb, formation energies lay 0.12 eV per atom below measured enthalpies on average without the coupling, and 0.03 below with it.", "The hull is built from a list of measured and predicted phases of these elements, in the same method. Most of those were relaxed by a learned potential and then loosely by DFT, which in a few left the potential's cell as it was.", "In our tests the cohesive energies of 22 transition metals missed by 0.4 eV per atom on average, and a compound carries its elements' errors in proportion.", "Without spin–orbit coupling, which lowers free atoms of Tl, Pb, Bi and Po, the cohesive energy is too high.", "A label such as F1 counts that element's sites, in the structure's order.", "The formation energy is relative to fcc Ag, fcc Pb, ω-Zr (lower in r²SCAN than its usual form) and F₂ molecules.", "Our list of phases has no other structure of this formula, so none was compared.", "r²SCAN puts Cu's and Ag's filled d levels too high, so such a compound's gap is typically 1 to 2 eV too narrow, and can close.", "With spin–orbit coupling a gap in r²SCAN is usually too narrow, so it needn't be nearer the real one than the gap without."], "structure": {"cell": {"a": 3.824, "b": 5.869, "c": 7.931}, "sites": [["Ag", "2q", 0, 0, 0.2468], ["Pb", "1f", 0.5, 0.5, 0], ["Zr", "1h", 0.5, 0.5, 0.5], ["F", "2m", 0, 0.2428, 0], ["F", "2n", 0, 0.3042, 0.5], ["F", "4v", 0.5, 0.2829, 0.2949]], "relaxed_in": "r²SCAN", "before_relaxation": {"source": "a calculated one from the Alexandria database", "space_group": "Pmmm", "cell": {"a": 3.883, "b": 5.992, "c": 8.065}, "sites": [["Ag", "2q", 0, 0, 0.2443], ["Pb", "1f", 0.5, 0.5, 0], ["Zr", "1h", 0.5, 0.5, 0.5], ["F", "2m", 0, 0.2459, 0], ["F", "2n", 0, 0.306, 0.5], ["F", "4v", 0.5, 0.2848, 0.295]]}}, "values": {"formation_energy_eV_per_atom": -2.68, "energy_above_hull_meV_per_atom": 60, "cohesive_energy_eV_per_atom": 4.45, "band_gap_eV": 3.32, "gap_is_direct": false, "least_direct_gap_eV": 3.34, "density_g_per_cm3": 6.21, "volume_Å3_per_atom": 14.83, "magnetic_order": "none", "formation_energy_with_spin_orbit_eV_per_atom": -2.646, "band_gap_with_spin_orbit_eV": 3.14, "least_direct_gap_with_spin_orbit_eV": 3.26, "dimensions_of_bonding": 3, "is_polar": false, "nearest_neighbours_Å": {"Zr–F": 2.07, "Ag–F": 2.42, "Pb–F": 2.44}, "neighbours": {"Ag": "8 F (2 at 2.42, 4 at 2.56 and 2 at 2.69 Å) [distorted AgF₈ cube]", "Pb": "8 F (4 at 2.44 and 4 at 2.66 Å) [distorted PbF₈ cube]", "Zr": "8 F (4 at 2.07 and 4 at 2.23 Å) [ZrF₈ cube]", "F1": "2 Ag at 2.42 Å and 2 Pb at 2.44 Å", "F2": "2 Zr at 2.23 Å (118° apart) and 2 Ag at 2.69 Å", "F3": "1 Zr at 2.07 Å, 2 Ag at 2.56 Å and 1 Pb at 2.66 Å"}, "shortest_distances_of_other_pairs_Å": {"Ag–Ag": 3.82, "Pb–Pb": 3.82, "Zr–Zr": 3.82, "Pb–Zr": 3.97}, "lowest_mixture_of_other_formulas": [{"formula": "Pb5Zr3F22", "space_group": "P2_12_12", "share_of_atoms": 0.5, "formation_energy_eV_per_atom": -3.34, "structure_is_by_analogy": true}, {"formula": "Ag2ZrF6", "space_group": "C2/c", "share_of_atoms": 0.3, "formation_energy_eV_per_atom": -2.796, "structure_is_by_analogy": true}, {"formula": "AgF", "space_group": "P6_3/mmc", "share_of_atoms": 0.2, "formation_energy_eV_per_atom": -1.159, "structure_is_from": "our own calculations"}], "energy_above_that_mixture_meV_per_atom": 60}, "notes_on_the_results": {"notes": ["Through its 8 F, Ag shares edges with 4 Ag, 4 Pb and 4 Zr. Through its 8 F, Pb shares edges with 8 Ag, 2 Pb and 2 Zr. Through its 8 F, Zr shares edges with 8 Ag, 2 Pb and 2 Zr.", "The AgF in the mixture lies 20 meV per atom below a measured form, which is in space group Fm-3m (COD 9008598).", "No moments survive from a start with parallel spins.", "The band gap is indirect, from the zone-boundary point k = (0.5, 0, 0.5) to Γ. The least direct gap lies at Γ. Here k is in the reciprocal axes of the conventional cell."]}, "run_times": {"relaxation_and_ground_state": ["The learned potential PET-MAD, first guess at the structure, which DFT may not use (12 atoms): 10 s on 4 vCPUs (AMD EPYC).", "r²SCAN single point, 2 runs (12 atoms): 7 s (36 k-points) and 17 s (48 k-points, spin-polarised) on 4 vCPUs (Intel Xeon).", "r²SCAN relaxation (12 atoms, 48 k-points, 6 steps): 25 s on 4 vCPUs (Intel Xeon).", "r²SCAN relaxation (12 atoms, 240 k-points, 2 steps): 11 s on 16 vCPUs (Intel Xeon).", "r²SCAN single point with band energies, 2 runs (12 atoms, 48 k-points): 10 s (bands at 8 k-points) and 23 s (bands at 88 k-points) on 4 vCPUs (Intel Xeon).", "r²SCAN+SOC single point with band energies, 2 runs (12 atoms, 36 k-points): 7 s (bands at 12 k-points) and 9 s (with a search for the band edges over many further k-points) on 16 vCPUs (Intel Xeon).", "Together these used 13 vCPU-minutes."]}}